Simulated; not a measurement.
{"formula": "Ag2Al2Te3Se", "space_group": "C2", "property": "Pockels effect", "method": {"name": "r²SCAN perturbation theory for χ⁽²⁾, the Raman tensors and the Born charges, and r²SCAN+rVV10 finite displacements for the vibrations at Γ, in a clamped cell at 0 K and at low optical frequency", "program": "The DFT code, with our own scripts for combining those by Veithen, Gonze and Ghosez's formula", "known_error": "In our tests on ten bulk crystals with gaps over 1.5 eV in r²SCAN, a main entry was typically 16% from the measured one and 0.6 to 1.3 times it, but three or four times off against films of AlN and GaN, and other entries were rougher."}, "notes": ["r is in Voigt's notation, with x along a, y along b and z normal to both. Symmetry gives the entries that aren't listed, and all change sign in the inverted crystal.", "Each largest value is over all polarisations of the light and directions of the field. The field's sense, which isn't given, is the one that makes r positive, and its parts' signs follow that.", "A field E changes the refractive index n by −n³rE/2.", "The electrons' and the ions' parts are given for the six largest entries only.", "The values leave out spin–orbit coupling.", "The remaining notes are on the crystal's structure and ground state.", "r²SCAN+rVV10 puts Cu's and Ag's filled d levels too high, so such a compound's gap is typically 0.6 to 1.1 eV too narrow, and can close.", "With spin–orbit coupling a gap in r²SCAN+rVV10 is usually too narrow, so it needn't be nearer the real one than the gap without."], "structure": {"cell": {"a": 13.175, "b": 6.289, "c": 6.218, "beta": 117.11}, "sites": [["Ag", "4c", 0.1188, 0, 0.8582], ["Al", "4c", 0.1205, 0.4774, 0.3822], ["Te", "2a", 0, 0.7102, 0], ["Te", "4c", 0.25, 0.7346, 0.7307], ["Se", "2b", 0, 0.27, 0.5]], "relaxed_in": "r²SCAN+rVV10", "starting_structure": "a calculated one from the Open Quantum Materials Database"}, "values": {"largest_r_pm_per_V": 4.32, "largest_n3r_pm_per_V": 85.1, "largest_n3r_over_the_permittivity_along_the_field_pm_per_V": 9.12, "of_the_largest_r": {"light_polarised": "at θ = 42° from z and φ = 63° from x", "field": "at θ = 39° from z and φ = 70° from x", "electrons_part_pm_per_V": 3.46, "ions_part_pm_per_V": 0.86, "clamped_permittivity_along_the_field": 9.34, "vibrations_that_give_most": [{"frequency_cm-1": 149, "part_pm_per_V": 0.35, "kinetic_energy": "70% on Se and 24% on Ag"}, {"frequency_cm-1": 152, "part_pm_per_V": 0.14, "kinetic_energy": "67% on Se, 18% on Te and 10% on Ag"}, {"frequency_cm-1": 122, "part_pm_per_V": 0.14, "kinetic_energy": "53% on Te and 40% on Ag"}]}, "r_pm_per_V": {"r43": -2.85, "r32": -2.84, "r63": -2.28, "r12": 2.19, "r52": -2.11, "r61": 2.0, "r41": -1.88, "r22": -0.67}, "electrons_parts_pm_per_V": {"r43": -2.23, "r32": -2.25, "r63": -1.74, "r12": 1.65, "r52": -1.74, "r61": 1.61}, "ions_parts_pm_per_V": {"r43": -0.62, "r32": -0.59, "r63": -0.54, "r12": 0.54, "r52": -0.37, "r61": 0.38}, "refractive_indices_for_light_polarised": {"at θ = 78° from z and φ = 0° from x": 2.668, "at θ = 12° from z and φ = 180° from x": 2.71, "along b": 2.71}}, "ground_state": {"method": "r²SCAN+rVV10", "program": "dft", "energy_above_hull_meV_per_atom": 15, "magnetic_order": "none"}, "notes_on_the_results": {"notes": ["The electrons' response keeps r²SCAN's own gap, which is about 1.7 eV on its k-mesh, though a mesh can miss the band edges. The cell is clamped, as above its acoustic resonances, so the part that a piezoelectric strain adds is left out.", "The product n³r is largest for about the same light and field as r.", "The ratio of n³r to the clamped permittivity along the field is largest for about the same light and field as r."]}, "run_times": {"this_property": ["r²SCAN DFPT Raman tensors and χ⁽²⁾ with their ground state (8 atoms, 4×4×4 k-mesh, 8×8×8 k-mesh for the density and further k-points of its own for the field's response): 8.1 min on 16 vCPUs (AMD EPYC).", "r²SCAN+rVV10 finite-difference Γ-point phonons with their ground state (8 atoms, 72 k-points): 73 s on 16 vCPUs (AMD EPYC).", "r²SCAN DFPT permittivity and Born charges with their ground state (8 atoms, 72 k-points, 6×6×6 k-mesh for the density and further k-points of its own for the field's response): 59 s on 16 vCPUs (AMD EPYC).", "Together these used 2.8 vCPU-hours."]}}